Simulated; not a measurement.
{"material": "amorphous Al₀.₈Zn₀.₂O₁.₄ on GaN", "family": "amorphous insulators on GaN and silicon carbide", "design": {"channel": "GaN", "host": "Al", "guest": "Zn", "share": 0.2, "nitrogen": 0}, "what": "one periodic stack of amorphous Al₀.₈Zn₀.₂O₁.₄ and GaN(0001), with two interfaces", "formula": "Al44Ga120Zn11H18N120O86", "method": "Quenched from the melt with the learned potential PET-MAD, and partly relaxed in r²SCAN with the channel's inner planes held. The barriers use this stack's line-up, HSE06 edges for the channel, and dielectric-dependent PBE0 edges for the vibrating glass. The channel is two mirrored halves, whose backs are capped with hydrogen and face each other across a gap.", "check_against_measurements": {"summary": "Barriers for holes were compared with 18 photoemission values from three groups, mostly of simple oxides on GaN. A change of insulator within one group's values was 0.63 eV off, against 1.03 eV for predicting no change, but among the metal oxides alone it was hardly better than predicting no change. Barriers for electrons failed the same check (1.6 eV off, no better than no change), and oxynitrides, the interface's own dipole and the other properties are unchecked.", "properties": {"barrier for holes": {"bar": "missed, with an error in a change of 0.63 eV, where 0.5 was allowed and predicting no change gives 1.03", "least_change_taken_as_resolved": "0.65 eV"}}, "failed": {"barrier for electrons": "an error in a change of 1.63 eV, against a bar of 0.50 and 1.60 for predicting no change"}}, "known_limit": "Against 12 measured cases on GaN and SiC, ten of this method's conduction edges were within about 0.8 eV, as often high as low. MgO's was about 3 eV too low, and that of an oxide of Al and Ti 1.5 eV too high. So a change in the barrier for electrons between insulators was no better than predicting none.", "caveats": ["By our own rule, a cell is partly crystallised if its cations' strongest Bragg peak is over half a perfect crystal's. Glassy ones have 0.15 to 0.4 of it, and some lie between.", "The hybrid's gaps of these glasses can miss those of real films by about 2 eV either way. Silica's is 9.9 eV against a measured 8.9 (Afanas'ev and Stesmans, 2000), and MgO's barriers on GaN are 2.3 eV for holes and 0.1 for electrons, against a measured 1.2 and 2.8 (Supardan and colleagues, 2019)."], "against_photoemission": "This very pair wasn't compared. In the check's Al₂O₃ on GaN, the insulator's conduction edge over the channel's valence edge is 0.13 eV above the median of 3 series of measurements (whose values span 0.8 eV), and the barrier for holes is within 0.1 eV of the median of 2 series of measurements (whose values span 0.8 eV). This design may miss by another amount.", "quench_ps": 13.8, "partly_crystallised": false, "strongest_bragg_peak_of_the_cations": 0.254, "barriers_ev": {"electrons": 2.64, "holes": 0.66}, "r2scan_gap_at_one_k_point_ev": 0.474, "largest_force_left_ev_angstrom": 0.087, "structure_from_learned_potential": {"lattice_angstrom": [[9.567, 5.524, 0.0], [-9.567, 5.524, 0.0], [0.0, 0.0, 47.265]], "sites_fractional": [["Ga", 0.0003, 0.5068, 0.5966], ["Ga", 0.1672, 0.8329, 0.5937], ["Ga", 0.0065, 0.0018, 0.591], ["Ga", 0.1706, 0.3398, 0.5978], ["Ga", 0.3349, 0.6712, 0.5934], ["Ga", 0.3348, 0.168, 0.5933], ["Ga", 0.4975, 0.4959, 0.5909], ["Ga", 0.6677, 0.8327, 0.5892], ["Ga", 0.5003, 0.0012, 0.5926], ["Ga", 0.6836, 0.3333, 0.5931], ["Ga", 0.8294, 0.6636, 0.5922], ["Ga", 0.8377, 0.1666, 0.5927], ["N", 0.1675, 0.6685, 0.5797], ["N", 0.3317, 0.0012, 0.5797], ["N", 0.1705, 0.1748, 0.5805], ["N", 0.3331, 0.5017, 0.5803], ["N", 0.5015, 0.8351, 0.5793], ["N", 0.5087, 0.3313, 0.5812], ["N", 0.6643, 0.6626, 0.5785], ["N", 0.8376, 0.0002, 0.5786], ["N", 0.6697, 0.1635, 0.5795], ["N", 0.8386, 0.5045, 0.579], ["N", 0.9988, 0.8298, 0.58], ["N", 0.004, 0.3396, 0.5824], ["Ga", 0.1659, 0.6665, 0.5389], ["Ga", 0.3327, 0.9999, 0.5386], ["Ga", 0.1676, 0.1694, 0.5389], ["Ga", 0.3321, 0.5, 0.5389], ["Ga", 0.4989, 0.833, 0.5381], ["Ga", 0.5015, 0.3325, 0.5389], ["Ga", 0.6668, 0.6657, 0.5375], ["Ga", 0.8342, 0.0007, 0.5377], ["Ga", 0.667, 0.166, 0.5383], ["Ga", 0.8349, 0.5007, 0.5383], ["Ga", 0.0004, 0.8326, 0.5384], ["Ga", 0.0018, 0.3356, 0.54], ["N", 0.0, 0.5, 0.5251], ["N", 0.1667, 0.8333, 0.5251], ["N", 0.0, 0.0, 0.5251], ["N", 0.1667, 0.3333, 0.5251], ["N", 0.3333, 0.6667, 0.5251], ["N", 0.3333, 0.1667, 0.5251], ["N", 0.5, 0.5, 0.5251], ["N", 0.6667, 0.8333, 0.5251], ["N", 0.5, 0.0, 0.5251], ["N", 0.6667, 0.3333, 0.5251], ["N", 0.8333, 0.6667, 0.5251], ["N", 0.8333, 0.1667, 0.5251], ["Ga", 0.0, 0.5, 0.4837], ["Ga", 0.1667, 0.8333, 0.4837], ["Ga", 0.0, 0.0, 0.4837], ["Ga", 0.1667, 0.3333, 0.4837], ["Ga", 0.3333, 0.6667, 0.4837], ["Ga", 0.3333, 0.1667, 0.4837], ["Ga", 0.5, 0.5, 0.4837], ["Ga", 0.6667, 0.8333, 0.4837], ["Ga", 0.5, 0.0, 0.4837], ["Ga", 0.6667, 0.3333, 0.4837], ["Ga", 0.8333, 0.6667, 0.4837], ["Ga", 0.8333, 0.1667, 0.4837], ["N", 0.1667, 0.6667, 0.4702], ["N", 0.3333, 1.0, 0.4702], ["N", 0.1667, 0.1667, 0.4702], ["N", 0.3333, 0.5, 0.4702], ["N", 0.5, 0.8333, 0.4702], ["N", 0.5, 0.3333, 0.4702], ["N", 0.6667, 0.6667, 0.4702], ["N", 0.8333, 1.0, 0.4702], ["N", 0.6667, 0.1667, 0.4702], ["N", 0.8333, 0.5, 0.4702], ["N", 0.0, 0.8333, 0.4702], ["N", 1.0, 0.3333, 0.4702], ["Ga", 0.1667, 0.6667, 0.4288], ["Ga", 0.3333, 1.0, 0.4288], ["Ga", 0.1667, 0.1667, 0.4288], ["Ga", 0.3333, 0.5, 0.4288], ["Ga", 0.5, 0.8333, 0.4288], ["Ga", 0.5, 0.3333, 0.4288], ["Ga", 0.6667, 0.6667, 0.4288], ["Ga", 0.8333, 1.0, 0.4288], ["Ga", 0.6667, 0.1667, 0.4288], ["Ga", 0.8333, 0.5, 0.4288], ["Ga", 0.0, 0.8333, 0.4288], ["Ga", 1.0, 0.3333, 0.4288], ["N", 0.0, 0.5, 0.4152], ["N", 0.1667, 0.8333, 0.4152], ["N", 0.0, 0.0, 0.4152], ["N", 0.1667, 0.3333, 0.4152], ["N", 0.3333, 0.6667, 0.4152], ["N", 0.3333, 0.1667, 0.4152], ["N", 0.5, 0.5, 0.4152], ["N", 0.6667, 0.8333, 0.4152], ["N", 0.5, 0.0, 0.4152], ["N", 0.6667, 0.3333, 0.4152], ["N", 0.8333, 0.6667, 0.4152], ["N", 0.8333, 0.1667, 0.4152], ["Ga", 0.0, 0.5, 0.3738], ["Ga", 0.1667, 0.8333, 0.3738], ["Ga", 0.0, 0.0, 0.3738], ["Ga", 0.1667, 0.3333, 0.3738], ["Ga", 0.3333, 0.6667, 0.3738], ["Ga", 0.3333, 0.1667, 0.3738], ["Ga", 0.5, 0.5, 0.3738], ["Ga", 0.6667, 0.8333, 0.3738], ["Ga", 0.5, 0.0, 0.3738], ["Ga", 0.6667, 0.3333, 0.3738], ["Ga", 0.8333, 0.6667, 0.3738], ["Ga", 0.8333, 0.1667, 0.3738], ["N", 0.1667, 0.6667, 0.3603], ["N", 0.3333, 1.0, 0.3603], ["N", 0.1667, 0.1667, 0.3603], ["N", 0.3333, 0.5, 0.3603], ["N", 0.5, 0.8333, 0.3603], ["N", 0.5, 0.3333, 0.3603], ["N", 0.6667, 0.6667, 0.3603], ["N", 0.8333, 1.0, 0.3603], ["N", 0.6667, 0.1667, 0.3603], ["N", 0.8333, 0.5, 0.3603], ["N", 0.0, 0.8333, 0.3603], ["N", 1.0, 0.3333, 0.3603], ["H", 0.3333, 1.0, 0.3387], ["H", 0.1667, 0.1667, 0.3387], ["H", 0.3333, 0.5, 0.3387], ["H", 0.5, 0.8333, 0.3387], ["H", 0.6667, 0.6667, 0.3387], ["H", 0.6667, 0.1667, 0.3387], ["H", 0.8333, 0.5, 0.3387], ["H", 0.0, 0.8333, 0.3387], ["H", 1.0, 0.3333, 0.3387], ["Ga", 0.004, 0.4972, 0.0009], ["Ga", 0.167, 0.8296, 0.0013], ["Ga", 0.0046, 0.9993, 0.0013], ["Ga", 0.1667, 0.3295, 0.001], ["Ga", 0.334, 0.6686, 0.9995], ["Ga", 0.3349, 0.1696, 0.0029], ["Ga", 0.5033, 0.5093, 0.9986], ["Ga", 0.6685, 0.8397, 0.0003], ["Ga", 0.5039, 0.0057, 1.0], ["Ga", 0.6665, 0.3393, 0.9991], ["Ga", 0.8373, 0.6712, 0.9986], ["Ga", 0.8355, 0.1707, 0.0023], ["N", 0.1688, 0.6645, 0.0142], ["N", 0.3346, 0.9993, 0.0133], ["N", 0.1677, 0.1662, 0.0152], ["N", 0.3325, 0.5008, 0.0124], ["N", 0.4991, 0.8361, 0.0135], ["N", 0.5012, 0.3414, 0.0138], ["N", 0.6718, 0.6735, 0.0131], ["N", 0.8373, 0.0026, 0.0132], ["N", 0.6686, 0.1728, 0.014], ["N", 0.8372, 0.5027, 0.0119], ["N", 0.0017, 0.8321, 0.0144], ["N", 0.0024, 0.3323, 0.0149], ["Ga", 0.1672, 0.6661, 0.0554], ["Ga", 0.3335, 0.9993, 0.0552], ["Ga", 0.1666, 0.1666, 0.0559], ["Ga", 0.3336, 0.5003, 0.0545], ["Ga", 0.4996, 0.8336, 0.055], ["Ga", 0.5008, 0.3354, 0.055], ["Ga", 0.6675, 0.6674, 0.0546], ["Ga", 0.8339, 0.9999, 0.0551], ["Ga", 0.6665, 0.1676, 0.0552], ["Ga", 0.8335, 0.5003, 0.0543], ["Ga", 0.9995, 0.8323, 0.0553], ["Ga", 0.0005, 0.3333, 0.0558], ["N", 0.0, 0.5, 0.0685], ["N", 0.1667, 0.8333, 0.0685], ["N", 0.0, 0.0, 0.0685], ["N", 0.1667, 0.3333, 0.0685], ["N", 0.3333, 0.6667, 0.0685], ["N", 0.3333, 0.1667, 0.0685], ["N", 0.5, 0.5, 0.0685], ["N", 0.6667, 0.8333, 0.0685], ["N", 0.5, 0.0, 0.0685], ["N", 0.6667, 0.3333, 0.0685], ["N", 0.8333, 0.6667, 0.0685], ["N", 0.8333, 0.1667, 0.0685], ["Ga", 0.0, 0.5, 0.1099], ["Ga", 0.1667, 0.8333, 0.1099], ["Ga", 0.0, 0.0, 0.1099], ["Ga", 0.1667, 0.3333, 0.1099], ["Ga", 0.3333, 0.6667, 0.1099], ["Ga", 0.3333, 0.1667, 0.1099], ["Ga", 0.5, 0.5, 0.1099], ["Ga", 0.6667, 0.8333, 0.1099], ["Ga", 0.5, 0.0, 0.1099], ["Ga", 0.6667, 0.3333, 0.1099], ["Ga", 0.8333, 0.6667, 0.1099], ["Ga", 0.8333, 0.1667, 0.1099], ["N", 0.1667, 0.6667, 0.1234], ["N", 0.3333, 1.0, 0.1234], ["N", 0.1667, 0.1667, 0.1234], ["N", 0.3333, 0.5, 0.1234], ["N", 0.5, 0.8333, 0.1234], ["N", 0.5, 0.3333, 0.1234], ["N", 0.6667, 0.6667, 0.1234], ["N", 0.8333, 1.0, 0.1234], ["N", 0.6667, 0.1667, 0.1234], ["N", 0.8333, 0.5, 0.1234], ["N", 0.0, 0.8333, 0.1234], ["N", 1.0, 0.3333, 0.1234], ["Ga", 0.1667, 0.6667, 0.1648], ["Ga", 0.3333, 1.0, 0.1648], ["Ga", 0.1667, 0.1667, 0.1648], ["Ga", 0.3333, 0.5, 0.1648], ["Ga", 0.5, 0.8333, 0.1648], ["Ga", 0.5, 0.3333, 0.1648], ["Ga", 0.6667, 0.6667, 0.1648], ["Ga", 0.8333, 1.0, 0.1648], ["Ga", 0.6667, 0.1667, 0.1648], ["Ga", 0.8333, 0.5, 0.1648], ["Ga", 0.0, 0.8333, 0.1648], ["Ga", 1.0, 0.3333, 0.1648], ["N", 0.0, 0.5, 0.1784], ["N", 0.1667, 0.8333, 0.1784], ["N", 0.0, 0.0, 0.1784], ["N", 0.1667, 0.3333, 0.1784], ["N", 0.3333, 0.6667, 0.1784], ["N", 0.3333, 0.1667, 0.1784], ["N", 0.5, 0.5, 0.1784], ["N", 0.6667, 0.8333, 0.1784], ["N", 0.5, 0.0, 0.1784], ["N", 0.6667, 0.3333, 0.1784], ["N", 0.8333, 0.6667, 0.1784], ["N", 0.8333, 0.1667, 0.1784], ["Ga", 0.0, 0.5, 0.2198], ["Ga", 0.1667, 0.8333, 0.2198], ["Ga", 0.0, 0.0, 0.2198], ["Ga", 0.1667, 0.3333, 0.2198], ["Ga", 0.3333, 0.6667, 0.2198], ["Ga", 0.3333, 0.1667, 0.2198], ["Ga", 0.5, 0.5, 0.2198], ["Ga", 0.6667, 0.8333, 0.2198], ["Ga", 0.5, 0.0, 0.2198], ["Ga", 0.6667, 0.3333, 0.2198], ["Ga", 0.8333, 0.6667, 0.2198], ["Ga", 0.8333, 0.1667, 0.2198], ["N", 0.1667, 0.6667, 0.2333], ["N", 0.3333, 1.0, 0.2333], ["N", 0.1667, 0.1667, 0.2333], ["N", 0.3333, 0.5, 0.2333], ["N", 0.5, 0.8333, 0.2333], ["N", 0.5, 0.3333, 0.2333], ["N", 0.6667, 0.6667, 0.2333], ["N", 0.8333, 1.0, 0.2333], ["N", 0.6667, 0.1667, 0.2333], ["N", 0.8333, 0.5, 0.2333], ["N", 0.0, 0.8333, 0.2333], ["N", 1.0, 0.3333, 0.2333], ["H", 0.3333, 1.0, 0.2549], ["H", 0.1667, 0.1667, 0.2549], ["H", 0.3333, 0.5, 0.2549], ["H", 0.5, 0.8333, 0.2549], ["H", 0.6667, 0.6667, 0.2549], ["H", 0.6667, 0.1667, 0.2549], ["H", 0.8333, 0.5, 0.2549], ["H", 0.0, 0.8333, 0.2549], ["H", 1.0, 0.3333, 0.2549], ["Al", 0.1876, 0.5489, 0.6528], ["O", 0.6996, 0.1487, 0.6813], ["O", 0.8465, 0.8879, 0.8863], ["O", 0.2635, 0.8489, 0.7236], ["O", 0.7257, 0.0538, 0.9112], ["O", 0.2031, 0.1868, 0.9116], ["O", 0.5967, 0.906, 0.8631], ["O", 0.3369, 0.682, 0.9585], ["Al", 0.0597, 0.3984, 0.7125], ["O", 0.4345, 0.2822, 0.7546], ["Al", 0.8304, 0.2175, 0.8911], ["Zn", 0.1942, 0.9249, 0.7594], ["O", 0.3995, 0.913, 0.8242], ["Zn", 0.4992, 0.5568, 0.8907], ["O", 0.1783, 0.7556, 0.7786], ["Al", 0.6946, 0.18, 0.7205], ["Zn", 0.3833, 0.5855, 0.7571], ["O", 0.6727, 0.0087, 0.7256], ["O", 0.8843, 0.3101, 0.725], ["O", 0.1264, 0.2215, 0.8558], ["O", 0.4822, 0.9977, 0.6308], ["O", 0.0862, 0.898, 0.9143], ["Al", 0.1211, 0.1294, 0.7119], ["Al", 0.9621, 0.1511, 0.837], ["O", 0.6877, 0.2437, 0.759], ["Al", 0.8845, 0.8675, 0.7477], ["O", 0.303, 0.7004, 0.8645], ["Zn", 0.5936, 0.8643, 0.7535], ["O", 0.4848, 0.5914, 0.8502], ["O", 0.4513, 0.1629, 0.9134], ["Al", 0.4303, 0.8779, 0.858], ["O", 0.5097, 0.4494, 0.8012], ["Al", 0.8854, 0.8635, 0.6931], ["O", 0.6399, 0.8729, 0.9621], ["O", 0.8371, 0.7365, 0.7209], ["Zn", 0.6725, 0.534, 0.9412], ["Zn", 0.8993, 0.5361, 0.8911], ["O", 0.1641, 0.5711, 0.7273], ["O", 0.2027, 0.4843, 0.8255], ["O", 0.4991, 0.4976, 0.6308], ["Al", 0.5847, 0.5801, 0.8243], ["O", 0.6238, 0.4955, 0.903], ["O", 0.3436, 0.9324, 0.883], ["O", 0.5068, 0.1357, 0.7195], ["O", 0.1737, 0.8564, 0.6335], ["O", 0.137, 0.1424, 0.6745], ["O", 0.0023, 0.285, 0.9102], ["O", 0.4533, 0.7261, 0.7207], ["Al", 0.4695, 0.6022, 0.699], ["O", 0.005, 0.9912, 0.6302], ["Al", 0.1653, 0.0186, 0.6529], ["Al", 0.5037, 0.1697, 0.7573], ["Zn", 0.5763, 0.3146, 0.8876], ["O", 0.699, 0.8202, 0.6278], ["O", 0.0186, 0.854, 0.6736], ["Al", 0.2439, 0.1609, 0.8443], ["O", 0.2247, 0.0678, 0.7266], ["O", 0.6316, 0.3473, 0.961], ["Al", 0.8593, 0.381, 0.7569], ["O", 0.3063, 0.5359, 0.6802], ["Al", 0.4899, 0.3752, 0.721], ["Al", 0.994, 0.8717, 0.8812], ["Al", 0.3065, 0.5537, 0.8545], ["O", 0.464, 0.872, 0.6797], ["O", 0.1445, 0.2992, 0.7135], ["Zn", 0.8683, 0.2714, 0.6568], ["Al", 0.3057, 0.7333, 0.7067], ["Al", 0.0913, 0.615, 0.7568], ["O", 0.8501, 0.6893, 0.9591], ["O", 0.953, 0.995, 0.7209], ["O", 0.6624, 0.4192, 0.7156], ["O", 0.3926, 0.0121, 0.7724], ["O", 0.0437, 0.989, 0.9633], ["Al", 0.1776, 0.1486, 0.9467], ["Al", 0.0173, 0.8281, 0.9463], ["Al", 0.4431, 0.3387, 0.6508], ["Al", 0.2116, 0.3387, 0.6753], ["O", 0.6234, 0.6601, 0.6791], ["O", 0.1987, 0.7077, 0.6745], ["Al", 0.0052, 0.3111, 0.9469], ["O", 0.4379, 0.7599, 0.7772], ["O", 0.3259, 0.696, 0.6317], ["Al", 0.162, 0.6454, 0.9457], ["Al", 0.0476, 0.7108, 0.6598], ["O", 0.7545, 0.8524, 0.7704], ["Al", 0.6428, 0.962, 0.6893], ["O", 0.8438, 0.1276, 0.6307], ["O", 0.598, 0.3393, 0.6566], ["O", 0.3231, 0.0182, 0.672], ["O", 0.9313, 0.9865, 0.8243], ["O", 0.9781, 0.707, 0.8722], ["Zn", 0.5378, 0.1402, 0.6598], ["Al", 0.3318, 0.0139, 0.709], ["Al", 0.8207, 0.5694, 0.7147], ["O", 0.8394, 0.1814, 0.9623], ["Al", 0.5076, 0.7086, 0.9456], ["O", 0.2878, 0.4598, 0.8872], ["Zn", 0.1716, 0.7472, 0.8813], ["O", 0.5389, 0.058, 0.9608], ["O", 0.0488, 0.477, 0.963], ["Al", 0.1543, 0.2881, 0.8912], ["O", 0.7928, 0.354, 0.6271], ["O", 0.3979, 0.2195, 0.864], ["O", 0.0039, 0.2197, 0.8014], ["O", 0.1925, 0.3846, 0.6365], ["O", 0.3333, 0.1671, 0.9636], ["O", 0.0185, 0.4509, 0.7761], ["Al", 0.8456, 0.9783, 0.641], ["Al", 0.124, 0.3959, 0.7959], ["Al", 0.6915, 0.8909, 0.8897], ["O", 0.0085, 0.9068, 0.7745], ["O", 0.4757, 0.5186, 0.7301], ["O", 0.564, 0.74, 0.9112], ["O", 0.8613, 0.1883, 0.8577], ["O", 0.8872, 0.571, 0.6792], ["O", 0.7732, 0.3413, 0.8942], ["O", 0.0433, 0.3962, 0.6751], ["Al", 0.3075, 0.068, 0.8886], ["O", 0.087, 0.6143, 0.9133], ["Al", 0.3455, 0.8548, 0.651], ["O", 0.0399, 0.5703, 0.6345], ["Al", 0.4919, 0.1862, 0.9479], ["Zn", 0.0701, 0.0905, 0.7928], ["Al", 0.3581, 0.8536, 0.7911], ["Al", 0.8376, 0.845, 0.803], ["Al", 0.3643, 0.3308, 0.7843], ["O", 0.791, 0.9408, 0.6767], ["O", 0.7835, 0.6196, 0.6321], ["O", 0.259, 0.183, 0.8066], ["Al", 0.7744, 0.4704, 0.6504], ["O", 0.7554, 0.6902, 0.819], ["O", 0.1358, 0.7785, 0.9631], ["O", 0.3181, 0.183, 0.6325], ["O", 0.1332, 0.2754, 0.9624], ["Al", 0.6454, 0.6545, 0.6435], ["O", 0.1542, 0.0016, 0.8638], ["O", 0.5251, 0.5705, 0.9611], ["O", 0.3895, 0.3508, 0.6854], ["O", 0.2569, 0.401, 0.7732], ["Al", 0.6826, 0.04, 0.9467], ["O", 0.9142, 0.5574, 0.7446]]}, "structure_after_r2scan": {"lattice_angstrom": [[9.567, 5.524, 0.0], [-9.567, 5.524, 0.0], [0.0, 0.0, 47.265]], "sites_fractional": [["Ga", 0.9987, 0.506, 0.5968], ["Ga", 0.1647, 0.8318, 0.5941], ["Ga", 0.0042, 0.0008, 0.5913], ["Ga", 0.168, 0.3385, 0.5979], ["Ga", 0.3327, 0.6703, 0.5939], ["Ga", 0.3319, 0.1663, 0.5939], ["Ga", 0.4952, 0.4948, 0.5914], ["Ga", 0.6662, 0.8316, 0.5895], ["Ga", 0.4974, 0.0003, 0.5931], ["Ga", 0.6812, 0.3319, 0.5937], ["Ga", 0.8267, 0.6617, 0.5928], ["Ga", 0.8349, 0.1652, 0.5931], ["N", 0.1659, 0.6681, 0.5798], ["N", 0.329, 0.0001, 0.5798], ["N", 0.1685, 0.1737, 0.5804], ["N", 0.3312, 0.5011, 0.5804], ["N", 0.5, 0.8345, 0.5796], ["N", 0.5065, 0.3302, 0.5815], ["N", 0.6623, 0.6614, 0.5786], ["N", 0.8356, 0.9993, 0.5786], ["N", 0.6673, 0.1625, 0.5797], ["N", 0.8365, 0.5032, 0.5793], ["N", 0.9962, 0.8284, 0.5802], ["N", 0.0013, 0.3381, 0.5824], ["Ga", 0.166, 0.6666, 0.5391], ["Ga", 0.3322, 0.9998, 0.5388], ["Ga", 0.1674, 0.1692, 0.5391], ["Ga", 0.3318, 0.4999, 0.5392], ["Ga", 0.4989, 0.8332, 0.5385], ["Ga", 0.5013, 0.3322, 0.5392], ["Ga", 0.6665, 0.6655, 0.5378], ["Ga", 0.8341, 0.0007, 0.5379], ["Ga", 0.6667, 0.166, 0.5386], ["Ga", 0.8348, 0.5007, 0.5386], ["Ga", 0.9998, 0.832, 0.5388], ["Ga", 0.0015, 0.3354, 0.5402], ["N", 0.0, 0.5, 0.5251], ["N", 0.1667, 0.8333, 0.5251], ["N", 0.0, 0.0, 0.5251], ["N", 0.1667, 0.3333, 0.5251], ["N", 0.3333, 0.6667, 0.5251], ["N", 0.3333, 0.1667, 0.5251], ["N", 0.5, 0.5, 0.5251], ["N", 0.6667, 0.8333, 0.5251], ["N", 0.5, 0.0, 0.5251], ["N", 0.6667, 0.3333, 0.5251], ["N", 0.8333, 0.6667, 0.5251], ["N", 0.8333, 0.1667, 0.5251], ["Ga", 0.0, 0.5, 0.4837], ["Ga", 0.1667, 0.8333, 0.4837], ["Ga", 0.0, 0.0, 0.4837], ["Ga", 0.1667, 0.3333, 0.4837], ["Ga", 0.3333, 0.6667, 0.4837], ["Ga", 0.3333, 0.1667, 0.4837], ["Ga", 0.5, 0.5, 0.4837], ["Ga", 0.6667, 0.8333, 0.4837], ["Ga", 0.5, 0.0, 0.4837], ["Ga", 0.6667, 0.3333, 0.4837], ["Ga", 0.8333, 0.6667, 0.4837], ["Ga", 0.8333, 0.1667, 0.4837], ["N", 0.1667, 0.6667, 0.4702], ["N", 0.3333, 1.0, 0.4702], ["N", 0.1667, 0.1667, 0.4702], ["N", 0.3333, 0.5, 0.4702], ["N", 0.5, 0.8333, 0.4702], ["N", 0.5, 0.3333, 0.4702], ["N", 0.6667, 0.6667, 0.4702], ["N", 0.8333, 1.0, 0.4702], ["N", 0.6667, 0.1667, 0.4702], ["N", 0.8333, 0.5, 0.4702], ["N", 0.0, 0.8333, 0.4702], ["N", 1.0, 0.3333, 0.4702], ["Ga", 0.1667, 0.6667, 0.4288], ["Ga", 0.3333, 1.0, 0.4288], ["Ga", 0.1667, 0.1667, 0.4288], ["Ga", 0.3333, 0.5, 0.4288], ["Ga", 0.5, 0.8333, 0.4288], ["Ga", 0.5, 0.3333, 0.4288], ["Ga", 0.6667, 0.6667, 0.4288], ["Ga", 0.8333, 1.0, 0.4288], ["Ga", 0.6667, 0.1667, 0.4288], ["Ga", 0.8333, 0.5, 0.4288], ["Ga", 0.0, 0.8333, 0.4288], ["Ga", 1.0, 0.3333, 0.4288], ["N", 0.0, 0.5, 0.4152], ["N", 0.1667, 0.8333, 0.4152], ["N", 0.0, 0.0, 0.4152], ["N", 0.1667, 0.3333, 0.4152], ["N", 0.3333, 0.6667, 0.4152], ["N", 0.3333, 0.1667, 0.4152], ["N", 0.5, 0.5, 0.4152], ["N", 0.6667, 0.8333, 0.4152], ["N", 0.5, 0.0, 0.4152], ["N", 0.6667, 0.3333, 0.4152], ["N", 0.8333, 0.6667, 0.4152], ["N", 0.8333, 0.1667, 0.4152], ["Ga", 0.0, 0.5, 0.3738], ["Ga", 0.1667, 0.8333, 0.3738], ["Ga", 0.0, 0.0, 0.3738], ["Ga", 0.1667, 0.3333, 0.3738], ["Ga", 0.3333, 0.6667, 0.3738], ["Ga", 0.3333, 0.1667, 0.3738], ["Ga", 0.5, 0.5, 0.3738], ["Ga", 0.6667, 0.8333, 0.3738], ["Ga", 0.5, 0.0, 0.3738], ["Ga", 0.6667, 0.3333, 0.3738], ["Ga", 0.8333, 0.6667, 0.3738], ["Ga", 0.8333, 0.1667, 0.3738], ["N", 0.1667, 0.6667, 0.3603], ["N", 0.3333, 1.0, 0.3603], ["N", 0.1667, 0.1667, 0.3603], ["N", 0.3333, 0.5, 0.3603], ["N", 0.5, 0.8333, 0.3603], ["N", 0.5, 0.3333, 0.3603], ["N", 0.6667, 0.6667, 0.3603], ["N", 0.8333, 1.0, 0.3603], ["N", 0.6667, 0.1667, 0.3603], ["N", 0.8333, 0.5, 0.3603], ["N", 0.0, 0.8333, 0.3603], ["N", 1.0, 0.3333, 0.3603], ["H", 0.3333, 1.0, 0.3387], ["H", 0.1667, 0.1667, 0.3387], ["H", 0.3333, 0.5, 0.3387], ["H", 0.5, 0.8333, 0.3387], ["H", 0.6667, 0.6667, 0.3387], ["H", 0.6667, 0.1667, 0.3387], ["H", 0.8333, 0.5, 0.3387], ["H", 0.0, 0.8333, 0.3387], ["H", 1.0, 0.3333, 0.3387], ["Ga", 0.0026, 0.4955, 0.0006], ["Ga", 0.1654, 0.8278, 0.001], ["Ga", 0.0033, 0.9977, 0.0012], ["Ga", 0.1646, 0.3275, 0.0005], ["Ga", 0.3323, 0.6668, 0.9992], ["Ga", 0.3333, 0.1683, 0.0025], ["Ga", 0.5015, 0.5071, 0.9984], ["Ga", 0.6666, 0.8376, 0.0], ["Ga", 0.502, 0.0039, 0.9997], ["Ga", 0.6648, 0.337, 0.9988], ["Ga", 0.8353, 0.6691, 0.9985], ["Ga", 0.8338, 0.1689, 0.0019], ["N", 0.1675, 0.6629, 0.0142], ["N", 0.3331, 0.9979, 0.0132], ["N", 0.1666, 0.165, 0.0151], ["N", 0.3308, 0.4989, 0.0124], ["N", 0.4975, 0.8345, 0.0135], ["N", 0.5, 0.3397, 0.0137], ["N", 0.6702, 0.6718, 0.0131], ["N", 0.8356, 0.0008, 0.0131], ["N", 0.6671, 0.1709, 0.0139], ["N", 0.8356, 0.5007, 0.0119], ["N", 0.0004, 0.8303, 0.0144], ["N", 0.0009, 0.3306, 0.0149], ["Ga", 0.1672, 0.666, 0.0551], ["Ga", 0.3334, 0.9993, 0.0549], ["Ga", 0.1665, 0.1666, 0.0557], ["Ga", 0.3333, 0.4999, 0.0543], ["Ga", 0.4992, 0.8334, 0.0548], ["Ga", 0.5006, 0.3352, 0.0548], ["Ga", 0.6675, 0.6674, 0.0544], ["Ga", 0.8336, 0.9997, 0.0549], ["Ga", 0.6664, 0.1677, 0.055], ["Ga", 0.8335, 0.5002, 0.0541], ["Ga", 0.9995, 0.8323, 0.0551], ["Ga", 0.0004, 0.3332, 0.0556], ["N", 0.0, 0.5, 0.0685], ["N", 0.1667, 0.8333, 0.0685], ["N", 0.0, 0.0, 0.0685], ["N", 0.1667, 0.3333, 0.0685], ["N", 0.3333, 0.6667, 0.0685], ["N", 0.3333, 0.1667, 0.0685], ["N", 0.5, 0.5, 0.0685], ["N", 0.6667, 0.8333, 0.0685], ["N", 0.5, 0.0, 0.0685], ["N", 0.6667, 0.3333, 0.0685], ["N", 0.8333, 0.6667, 0.0685], ["N", 0.8333, 0.1667, 0.0685], ["Ga", 0.0, 0.5, 0.1099], ["Ga", 0.1667, 0.8333, 0.1099], ["Ga", 0.0, 0.0, 0.1099], ["Ga", 0.1667, 0.3333, 0.1099], ["Ga", 0.3333, 0.6667, 0.1099], ["Ga", 0.3333, 0.1667, 0.1099], ["Ga", 0.5, 0.5, 0.1099], ["Ga", 0.6667, 0.8333, 0.1099], ["Ga", 0.5, 0.0, 0.1099], ["Ga", 0.6667, 0.3333, 0.1099], ["Ga", 0.8333, 0.6667, 0.1099], ["Ga", 0.8333, 0.1667, 0.1099], ["N", 0.1667, 0.6667, 0.1234], ["N", 0.3333, 1.0, 0.1234], ["N", 0.1667, 0.1667, 0.1234], ["N", 0.3333, 0.5, 0.1234], ["N", 0.5, 0.8333, 0.1234], ["N", 0.5, 0.3333, 0.1234], ["N", 0.6667, 0.6667, 0.1234], ["N", 0.8333, 1.0, 0.1234], ["N", 0.6667, 0.1667, 0.1234], ["N", 0.8333, 0.5, 0.1234], ["N", 0.0, 0.8333, 0.1234], ["N", 1.0, 0.3333, 0.1234], ["Ga", 0.1667, 0.6667, 0.1648], ["Ga", 0.3333, 1.0, 0.1648], ["Ga", 0.1667, 0.1667, 0.1648], ["Ga", 0.3333, 0.5, 0.1648], ["Ga", 0.5, 0.8333, 0.1648], ["Ga", 0.5, 0.3333, 0.1648], ["Ga", 0.6667, 0.6667, 0.1648], ["Ga", 0.8333, 1.0, 0.1648], ["Ga", 0.6667, 0.1667, 0.1648], ["Ga", 0.8333, 0.5, 0.1648], ["Ga", 0.0, 0.8333, 0.1648], ["Ga", 1.0, 0.3333, 0.1648], ["N", 0.0, 0.5, 0.1784], ["N", 0.1667, 0.8333, 0.1784], ["N", 0.0, 0.0, 0.1784], ["N", 0.1667, 0.3333, 0.1784], ["N", 0.3333, 0.6667, 0.1784], ["N", 0.3333, 0.1667, 0.1784], ["N", 0.5, 0.5, 0.1784], ["N", 0.6667, 0.8333, 0.1784], ["N", 0.5, 0.0, 0.1784], ["N", 0.6667, 0.3333, 0.1784], ["N", 0.8333, 0.6667, 0.1784], ["N", 0.8333, 0.1667, 0.1784], ["Ga", 0.0, 0.5, 0.2198], ["Ga", 0.1667, 0.8333, 0.2198], ["Ga", 0.0, 0.0, 0.2198], ["Ga", 0.1667, 0.3333, 0.2198], ["Ga", 0.3333, 0.6667, 0.2198], ["Ga", 0.3333, 0.1667, 0.2198], ["Ga", 0.5, 0.5, 0.2198], ["Ga", 0.6667, 0.8333, 0.2198], ["Ga", 0.5, 0.0, 0.2198], ["Ga", 0.6667, 0.3333, 0.2198], ["Ga", 0.8333, 0.6667, 0.2198], ["Ga", 0.8333, 0.1667, 0.2198], ["N", 0.1667, 0.6667, 0.2333], ["N", 0.3333, 1.0, 0.2333], ["N", 0.1667, 0.1667, 0.2333], ["N", 0.3333, 0.5, 0.2333], ["N", 0.5, 0.8333, 0.2333], ["N", 0.5, 0.3333, 0.2333], ["N", 0.6667, 0.6667, 0.2333], ["N", 0.8333, 1.0, 0.2333], ["N", 0.6667, 0.1667, 0.2333], ["N", 0.8333, 0.5, 0.2333], ["N", 0.0, 0.8333, 0.2333], ["N", 1.0, 0.3333, 0.2333], ["H", 0.3333, 1.0, 0.2549], ["H", 0.1667, 0.1667, 0.2549], ["H", 0.3333, 0.5, 0.2549], ["H", 0.5, 0.8333, 0.2549], ["H", 0.6667, 0.6667, 0.2549], ["H", 0.6667, 0.1667, 0.2549], ["H", 0.8333, 0.5, 0.2549], ["H", 0.0, 0.8333, 0.2549], ["H", 1.0, 0.3333, 0.2549], ["Al", 0.1827, 0.5464, 0.6532], ["O", 0.6927, 0.1451, 0.6819], ["O", 0.8445, 0.8886, 0.8868], ["O", 0.2517, 0.8439, 0.7239], ["O", 0.7193, 0.0489, 0.911], ["O", 0.1946, 0.1833, 0.9115], ["O", 0.5905, 0.8975, 0.863], ["O", 0.3332, 0.6781, 0.9584], ["Al", 0.0494, 0.3929, 0.7132], ["O", 0.4259, 0.2781, 0.7546], ["Al", 0.8222, 0.212, 0.8909], ["Zn", 0.1837, 0.9188, 0.7605], ["O", 0.3909, 0.907, 0.8251], ["Zn", 0.4893, 0.5491, 0.8908], ["O", 0.1704, 0.7502, 0.7791], ["Al", 0.6859, 0.1741, 0.7213], ["Zn", 0.3787, 0.5833, 0.7582], ["O", 0.6668, 0.0039, 0.726], ["O", 0.8742, 0.3062, 0.7254], ["O", 0.1182, 0.2149, 0.8559], ["O", 0.4737, 0.9967, 0.6311], ["O", 0.0813, 0.895, 0.9146], ["Al", 0.1115, 0.1248, 0.7128], ["Al", 0.9542, 0.1462, 0.8369], ["O", 0.6779, 0.2379, 0.7595], ["Al", 0.8741, 0.8604, 0.7482], ["O", 0.2957, 0.6927, 0.8651], ["Zn", 0.5855, 0.8622, 0.7543], ["O", 0.4721, 0.578, 0.8502], ["O", 0.4448, 0.1592, 0.9131], ["Al", 0.424, 0.8689, 0.8583], ["O", 0.504, 0.449, 0.8001], ["Al", 0.8786, 0.859, 0.6936], ["O", 0.6362, 0.8698, 0.9621], ["O", 0.8285, 0.7308, 0.721], ["Zn", 0.669, 0.5311, 0.9404], ["Zn", 0.8932, 0.531, 0.891], ["O", 0.152, 0.5662, 0.7274], ["O", 0.1886, 0.4747, 0.8265], ["O", 0.4936, 0.4956, 0.6312], ["Al", 0.5751, 0.5763, 0.8239], ["O", 0.6165, 0.4896, 0.9027], ["O", 0.3406, 0.925, 0.8839], ["O", 0.4978, 0.1279, 0.7201], ["O", 0.1671, 0.8526, 0.6338], ["O", 0.1264, 0.1375, 0.6752], ["O", 0.9939, 0.2789, 0.91], ["O", 0.4427, 0.7239, 0.7211], ["Al", 0.4606, 0.6011, 0.6996], ["O", 0.0014, 0.9913, 0.6303], ["Al", 0.1583, 0.0154, 0.6538], ["Al", 0.4939, 0.1645, 0.7578], ["Zn", 0.5701, 0.3098, 0.8868], ["O", 0.6969, 0.8173, 0.628], ["O", 0.0097, 0.8485, 0.6735], ["Al", 0.2372, 0.1565, 0.8445], ["O", 0.2149, 0.0632, 0.7272], ["O", 0.6284, 0.3435, 0.9608], ["Al", 0.8494, 0.3753, 0.7577], ["O", 0.2986, 0.5314, 0.6805], ["Al", 0.4809, 0.3727, 0.7212], ["Al", 0.9902, 0.8696, 0.8815], ["Al", 0.2959, 0.5451, 0.8549], ["O", 0.4594, 0.8712, 0.6795], ["O", 0.1339, 0.2939, 0.7143], ["Zn", 0.8605, 0.2661, 0.6576], ["Al", 0.2931, 0.727, 0.7078], ["Al", 0.081, 0.6096, 0.7576], ["O", 0.846, 0.6852, 0.9592], ["O", 0.9441, 0.9885, 0.7215], ["O", 0.652, 0.4148, 0.715], ["O", 0.3831, 0.0074, 0.7731], ["O", 0.0408, 0.9849, 0.9634], ["Al", 0.1727, 0.1434, 0.9463], ["Al", 0.013, 0.8232, 0.9462], ["Al", 0.4342, 0.3357, 0.6514], ["Al", 0.2, 0.3342, 0.676], ["O", 0.6143, 0.6573, 0.6796], ["O", 0.1924, 0.704, 0.6748], ["Al", 0.0005, 0.3071, 0.9465], ["O", 0.4306, 0.7563, 0.778], ["O", 0.3209, 0.6943, 0.632], ["Al", 0.158, 0.6414, 0.9452], ["Al", 0.0407, 0.7059, 0.6603], ["O", 0.7447, 0.8453, 0.771], ["Al", 0.6361, 0.9582, 0.6898], ["O", 0.8361, 0.1232, 0.6309], ["O", 0.5882, 0.3343, 0.6565], ["O", 0.3137, 0.0135, 0.6726], ["O", 0.9243, 0.9818, 0.8246], ["O", 0.9711, 0.7032, 0.8726], ["Zn", 0.5291, 0.1357, 0.6612], ["Al", 0.3219, 0.0095, 0.7097], ["Al", 0.8113, 0.5633, 0.7152], ["O", 0.8352, 0.1774, 0.9622], ["Al", 0.5043, 0.7049, 0.9453], ["O", 0.2785, 0.4539, 0.888], ["Zn", 0.1647, 0.7415, 0.881], ["O", 0.535, 0.0551, 0.9607], ["O", 0.0454, 0.4733, 0.9629], ["Al", 0.145, 0.2821, 0.8911], ["O", 0.7868, 0.3518, 0.6278], ["O", 0.3936, 0.2139, 0.8634], ["O", 0.9952, 0.2137, 0.8013], ["O", 0.1871, 0.3827, 0.6364], ["O", 0.3299, 0.1652, 0.9634], ["O", 0.0094, 0.445, 0.7764], ["Al", 0.8417, 0.9764, 0.6416], ["Al", 0.1146, 0.3902, 0.7962], ["Al", 0.6865, 0.8853, 0.8894], ["O", 0.9972, 0.8983, 0.7753], ["O", 0.4662, 0.5155, 0.7303], ["O", 0.5611, 0.7347, 0.9112], ["O", 0.8534, 0.1836, 0.8575], ["O", 0.88, 0.5654, 0.6796], ["O", 0.766, 0.3365, 0.8942], ["O", 0.038, 0.3893, 0.6755], ["Al", 0.3067, 0.0615, 0.8876], ["O", 0.0791, 0.6084, 0.9134], ["Al", 0.3392, 0.8529, 0.6516], ["O", 0.0362, 0.5672, 0.6346], ["Al", 0.4879, 0.1834, 0.9474], ["Zn", 0.0626, 0.0849, 0.793], ["Al", 0.3496, 0.8495, 0.7919], ["Al", 0.8311, 0.8398, 0.8034], ["Al", 0.3561, 0.3271, 0.7844], ["O", 0.7853, 0.9375, 0.6771], ["O", 0.7762, 0.6145, 0.6323], ["O", 0.252, 0.18, 0.8068], ["Al", 0.7648, 0.4651, 0.6512], ["O", 0.7467, 0.6863, 0.8201], ["O", 0.1321, 0.7743, 0.9631], ["O", 0.3107, 0.1802, 0.6328], ["O", 0.1278, 0.2708, 0.9623], ["Al", 0.6398, 0.6519, 0.6443], ["O", 0.1508, 0.997, 0.8639], ["O", 0.5226, 0.5681, 0.9613], ["O", 0.3791, 0.3445, 0.6859], ["O", 0.2493, 0.3984, 0.7737], ["Al", 0.6781, 0.036, 0.9463], ["O", 0.9041, 0.5514, 0.7452]]}, "definitions": "The barrier for holes is the channel's valence edge less the insulator's, and that for electrons is the insulator's conduction edge less the channel's. By our own rule, the glass's valence edge passes over one filled level for every 20 anions, which in oxides usually puts it 0.2 to 0.7 eV under the highest, and with nitrogen can put it further. Its conduction edge passes over up to as many empty levels that are spread over fewer than ten atoms.", "run_times": ["r²SCAN and HSE06 on the channel's crystal (4 atoms): 11 s on 16 vCPUs (Intel Xeon).", "melt, quench and vibrations of the glass with PET-MAD, 6 runs (132 atoms): 2,350 to 3,470 s each on 4 vCPUs (AMD EPYC).", "r²SCAN relaxation of the glass in the DFT code, 6 runs (132 atoms): 108 to 522 s each on 16 vCPUs (AMD EPYC, Intel Xeon).", "levels of the glass in the DFT code, once with HSE06 and twice with dielectric-dependent PBE0, 6 runs (132 atoms): 245 to 534 s each on 16 vCPUs (AMD EPYC, Intel Xeon).", "melt and quench of the insulator on the channel with PET-MAD, 10 runs (309 atoms): 706 to 2,311 s each on 16 vCPUs (AMD EPYC, Intel Xeon).", "r²SCAN relaxation of the stack in the DFT code, 10 runs (399 atoms): 346 to 827 s each on 16 vCPUs (AMD EPYC, Intel Xeon)."]}